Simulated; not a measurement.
{"formula": "Mg4P6N12Se", "space_group": "I-43m", "property": "relaxed structure and formation energy", "method": {"name": "r²SCAN", "program": "dft", "known_error": "On compounds other than oxides and halides in our tests, it missed measured formation enthalpies by 0.06 eV per atom and volumes by 1.6% on average. Its competing phases and elements may have used any of our builds. Put on one zero, their energies agreed within 0.13 meV per atom in nine of ten, but about one magnetic run in fifty ended in another state."}, "notes": ["A learned potential took the relaxation's first steps, and DFT finished it. No distortion of lower symmetry was looked for, except any that an order of spins or orbitals brings, so the crystal may be unstable against one.", "The hull is built from a list of measured and predicted phases of these elements, in the same method. Most of those were relaxed by a learned potential and then loosely by DFT, which in a few left the potential's cell as it was.", "Our list of phases has no other structure of this formula, so none was compared.", "The gap in r²SCAN is typically 20 to 30% too narrow, by our tests."], "structure": {"cell": {"a": 8.331}, "sites": [["Mg", "8c", 0.177, 0.177, 0.177], ["P", "12d", 0.25, 0.5, 0], ["N", "24g", 0.1436, 0.1436, 0.4202], ["Se", "2a", 0, 0, 0]], "relaxed_in": "r²SCAN", "before_relaxation": {"source": "a guess, made by putting other elements into another crystal's structure, and relaxing or resizing it with learned potentials", "space_group": "I-43m", "cell": {"a": 8.341}, "sites": [["Mg", "8c", 0.1774, 0.1774, 0.1774], ["P", "12d", 0.25, 0.5, 0], ["N", "24g", 0.1438, 0.1438, 0.4208], ["Se", "2a", 0, 0, 0]]}}, "values": {"formation_energy_eV_per_atom": -1.006, "energy_above_hull_meV_per_atom": 0, "cohesive_energy_eV_per_atom": 4.79, "band_gap_eV": 5.55, "gap_is_direct": true, "least_direct_gap_eV": 5.55, "density_g_per_cm3": 3.04, "volume_Å3_per_atom": 12.57, "magnetic_order": "none", "dimensions_of_bonding": 3, "is_polar": false, "nearest_neighbours_Å": {"P–N": 1.63, "Mg–N": 2.06, "Mg–Se": 2.55}, "neighbours": {"Mg": "3 N at 2.06 Å and 1 Se at 2.55 Å [MgN₃Se tetrahedron, angles 104 to 114°]", "P": "4 N at 1.63 Å", "N": "2 P at 1.63 Å (129° apart) and 1 Mg at 2.06 Å", "Se": "4 Mg at 2.55 Å"}, "lowest_mixture_of_other_formulas": [{"formula": "MgP2N4", "space_group": "I-4", "share_of_atoms": 0.913, "formation_energy_eV_per_atom": -0.851, "structure_is_from": "our own calculations"}, {"formula": "MgSe", "space_group": "P6_3mc", "share_of_atoms": 0.087, "formation_energy_eV_per_atom": -1.473, "structure_is_from": "the Materials Project"}], "energy_above_that_mixture_meV_per_atom": -100}, "notes_on_the_results": {"notes": ["Through its 3 N and 1 Se, Mg shares corners with 3 Mg (Mg–Se–Mg 109°) and 6 P. Through its 4 N, P shares corners with 4 Mg and 4 P (P–N–P 129°).", "The formation energy is relative to hcp Mg, black P (measured enthalpies usually start from red P or else from white P, which lies higher), N₂ molecules and trigonal Se.", "The MgSe in the mixture lies 11 meV per atom below a measured form, which is in space group Fm-3m (COD 9008673).", "The relaxed crystal is itself among the listed phases, one built by analogy with a form of Mg₄P₆N₁₂S.", "No moments survive from a start with parallel spins.", "The band gap is direct, at Γ."]}, "run_times": {"relaxation_and_ground_state": ["The learned potential PET-MAD, first guess at the structure, which DFT may not use (23 atoms): 9 s on 4 vCPUs (Intel Xeon).", "r²SCAN single point, 2 runs (23 atoms): 15 s (5×5×5 k-mesh) and 17 s (32 k-points, spin-polarised) on 4 vCPUs (AMD EPYC).", "r²SCAN relaxation (23 atoms, 32 k-points, 5 steps): 18 s on 4 vCPUs (AMD EPYC).", "r²SCAN single point with band energies, 2 runs (23 atoms, 32 k-points): 10 s (bands at 9 k-points) and 15 s (bands at 19 k-points) on 4 vCPUs (AMD EPYC).", "Together these used 5.6 vCPU-minutes."]}}